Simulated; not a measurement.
{"formula": "C18H15Cl3N2Zn", "space_group": "P-1", "property": "spin–orbit splittings at the band edges", "method": {"name": "r²SCAN with spin–orbit coupling", "program": "dft", "known_error": "In our tests on 11 semiconductors with no atom heavier than tellurium, r²SCAN's split-off energies were typically 5% under the measured ones (in Carrier and Wei, arXiv:cond-mat/0403409), while its gaps are usually too narrow, and its spin splittings have had only one test against measurement (Sakano et al., arXiv:1205.3005)."}, "notes": ["The bands, and so the gap, were made self-consistent with spin–orbit coupling, with no atom moved.", "The crystal has an inversion, which with time reversal keeps every level twofold, so no band's spins are split.", "Coordinates of k are in the reciprocal axes of the conventional cell.", "The remaining notes are on the crystal's structure and ground state.", "In a crystal of molecules, the gap in r²SCAN+rVV10 was typically 35 to 45% narrower than by G₀W₀ in our tests."], "values": {"r²SCAN_gap_without_the_coupling_eV": 2.51, "r²SCAN_gap_with_the_coupling_eV": 2.51, "valence_top_at": "Γ", "conduction_bottom_at": "zone-boundary point k = (0, 0, 0.5)", "valence_spin_splitting_meV": 0, "valence_spin_splitting_coefficient_α_eV_Å": 0, "conduction_spin_splitting_meV": 0, "conduction_spin_splitting_coefficient_α_eV_Å": 0}, "structure": {"cell": {"a": 8.066, "b": 9.396, "c": 11.629, "alpha": 99.93, "beta": 94.79, "gamma": 106.2}, "sites": [["N", "2i", 0.0488, 0.2604, 0.0656], ["N", "2i", 0.3599, 0.4989, 0.2991], ["H", "2i", -0.0029, 0.3389, 0.0381], ["H", "2i", 0.0165, 0.1312, 0.7453], ["H", "2i", 0.0271, 0.1315, 0.5543], ["H", "2i", 0.045, 0.4762, 0.3535], ["H", "2i", 0.1098, 0.6976, 0.5257], ["H", "2i", 0.2526, -0.0228, 0.1737], ["H", "2i", 0.272, 0.3471, 0.9955], ["H", "2i", 0.2695, 0.7547, 0.887], ["H", "2i", 0.2596, 0.5805, 0.6935], ["H", "2i", 0.3178, 0.129, 0.7121], ["H", "2i", 0.3289, 0.1337, 0.5174], ["H", "2i", 0.4148, 0.1646, 0.0601], ["H", "2i", 0.4405, 0.9432, 0.78], ["H", "2i", 0.4103, 0.7613, 0.5696], ["H", "2i", 0.4193, 0.4241, 0.7759], ["Zn", "2i", 0.2602, 0.6504, 0.23], ["C", "2i", 0.0266, 0.0557, 0.1659], ["C", "2i", 0.0207, 0.3049, 0.4566], ["C", "2i", 0.048, 0.8386, 0.8744], ["C", "2i", 0.0731, 0.0493, 0.7742], ["C", "2i", 0.0997, 0.2073, 0.5033], ["C", "2i", 0.1063, 0.4019, 0.3901], ["C", "2i", 0.1959, 0.0582, 0.1426], ["C", "2i", 0.2083, 0.2627, 0.0432], ["C", "2i", 0.2166, 0.8368, 0.8547], ["C", "2i", 0.2387, 0.0479, 0.7564], ["C", "2i", 0.2652, 0.2083, 0.4833], ["C", "2i", 0.2757, 0.4042, 0.3673], ["C", "2i", 0.2861, 0.161, 0.0815], ["C", "2i", 0.3097, 0.9413, 0.7963], ["C", "2i", 0.357, 0.3067, 0.4153], ["C", "2i", 0.3907, 0.59, 0.674], ["C", "2i", 0.4726, 0.6877, 0.6069], ["C", "2i", 0.4797, 0.4993, 0.72], ["Cl", "2i", 0.0303, 0.4266, 0.8348], ["Cl", "2i", 0.3328, 0.8636, 0.3679], ["Cl", "2i", 0.3948, 0.6742, 0.0695]], "relaxed_in": "r²SCAN+rVV10", "starting_structure": "a measured one from the Crystallography Open Database"}, "ground_state": {"method": "r²SCAN+rVV10", "program": "dft", "energy_above_hull_meV_per_atom": 162, "magnetic_order": "none"}, "notes_on_the_results": {"notes": ["Without the coupling, neither edge is a threefold level that lies clear of the other bands, so no split-off energy is given.", "The remaining notes are on the crystal's structure and ground state.", "Its volume ends 7% smaller than in the measured structure from which it began. The calculation leaves out thermal and zero-point expansion."]}, "run_times": {"this_property": ["r²SCAN single point, 2 runs (78 atoms): 16 s (60 k-points) and 19 s (18 k-points) on 16 vCPUs.", "r²SCAN single point with band energies, 2 runs (78 atoms, 18 k-points): 30 s (bands at 29 k-points) and 72 s (bands at 95 k-points) on 16 vCPUs (Intel Xeon).", "r²SCAN+SOC single point with band energies (78 atoms, 18 k-points, with a search for the band edges over many further k-points): 48 s on 16 vCPUs (Intel Xeon).", "Together these used 49 vCPU-minutes."]}}